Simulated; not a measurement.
{"formula": "ScTiN2", "space_group": "R-3m", "property": "plasma frequency and Fermi velocity", "method": {"name": "r²SCAN", "program": "The DFT code and BoltzTraP2 26.3.1", "known_error": "In our tests on 28 metals, its plasma frequencies missed the measured ones by 13% in the median and were mostly too high, most of all in the magnets Fe and FeSn, at 1.7 and 2.6 times the measured."}, "notes": ["BoltzTraP2 interpolated the bands from 512 irreducible k-points. The sums over the Fermi surface are at 300 K, without spin–orbit coupling. The plasma frequency is Drude's, unscreened. All electrons are taken to have one mean free path λ, which isn't calculated. Correlations that make electrons heavier are left out."], "structure": {"cell": {"a": 3.068, "c": 15.154}, "sites": [["Sc", "3a", 0, 0, 0], ["Ti", "3b", 0, 0, 0.5], ["N", "6c", 0, 0, 0.2454]], "relaxed_in": "r²SCAN", "starting_structure": "a calculated one, made by putting other elements into a structure from the Materials Project or the Crystallography Open Database and relaxing it with the learned potential PET-OMat"}, "values": {"plasma_frequency_eV": 5.69, "rms_fermi_velocity_1e5_m_per_s": 6.23, "resistivity_times_mean_free_path_1e-16_ohm_m2": 9.88, "lowest_plasma_frequency_eV": 5.59, "highest_plasma_frequency_eV": 5.74, "resistivity_times_mean_free_path_along_best_axis_1e-16_ohm_m2": 9.87, "resistivity_times_mean_free_path_along_worst_axis_1e-16_ohm_m2": 9.9}, "ground_state": {"method": "r²SCAN", "program": "dft", "energy_above_hull_meV_per_atom": 0, "magnetic_order": "none"}, "notes_on_the_results": {"notes": ["The plasma frequency is 5.74 eV in the ab plane and 5.59 along c, with a root mean square of 5.69. On their own k-mesh, these sums have 0.33 states per eV and atom at the Fermi level.", "The resistivity times λ is 9.87 × 10⁻¹⁶ Ω m² in the ab plane and 9.90 along c, with a harmonic mean of 9.88."]}, "run_times": {"this_property": ["r²SCAN single point with band energies, 3 runs (4 atoms, 1,323 k-points): from 8 s (bands at 169 k-points) to 12 s (bands at 320 k-points) on 4 vCPUs (AMD EPYC), summing to 31 s.", "BoltzTraP2, band interpolation and Boltzmann transport, 2 runs (4 atoms, 3 bands): 8 s (169 irreducible k-points) and 10 s (512 irreducible k-points) on 4 vCPUs (AMD EPYC).", "Together these used 3.3 vCPU-minutes."]}}